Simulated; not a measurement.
{"formula": "TiW3N4", "space_group": "Pm-3m", "property": "pair of antisites", "of": {"defect": "Ti and W on each other's sites", "charge": 0}, "method": {"name": "r²SCAN supercell, relaxed in a fixed cell", "program": "dft", "known_error": "It wasn't checked against measurement; in seven tests a larger cell changed it by up to 0.34 eV, and may change it by more where the two atoms aren't neighbours or leave their sites."}, "notes": ["The values leave out spin–orbit coupling."], "structure": {"cell": {"a": 4.305}, "sites": [["Ti", "1a", 0, 0, 0], ["W", "3c", 0, 0.5, 0.5], ["N", "1b", 0.5, 0.5, 0.5], ["N", "3d", 0.5, 0, 0]], "relaxed_in": "r²SCAN", "starting_structure": "an ordered model of a disordered alloy, made by putting other elements into a structure from the Materials Project or the Crystallography Open Database and relaxing it with the learned potential PET-OMat"}, "values": {"energy_to_exchange_two_nearby_atoms_eV": null}, "ground_state": {"method": "r²SCAN", "program": "dft", "energy_above_hull_meV_per_atom": 534, "magnetic_order": "none"}, "notes_on_the_results": {"notes": ["Its energy isn't settled. Of the 10 atoms over 5.3 Å away, it moves 1 by more than the 0.5 Å that is allowed. The largest such move is W's 0.54 Å, so the supercell may be too small for it, or the crystal unstable. The crystal itself has a lower form, into which the defect lets it relax. With both atoms back on their own sites, the supercell of 72 atoms relaxes to 196 meV per atom under the crystal, or 14.09 eV in all. There N has moved furthest, by 0.58 Å, and to within 0.1 Å the space group is P1. The electrons or holes that it frees crowd the bands of so small a supercell, which can make its energy far too high. In a supercell of 72 atoms that repeats every 9.6 Å, the calculation gave −0.68 eV for the exchange of Ti–W (3.04 Å). The swap is set against the supercell relaxed without it, which lies 14.09 eV under the undistorted crystal. A lone swap's energy in this crystal may be very different, so nothing here counts as a value. A learned potential (PET-OMat) finds the crystal itself ready to distort, as DFT does, so DFT started from the undistorted crystal. Other minima weren't looked for, and one may be lower."]}, "run_times": {"this_property": ["The learned potential PET-OMat, relaxations of a supercell with an antisite pair (72 atoms, 1 defect position): 27 s on 16 vCPUs (AMD EPYC).", "r²SCAN relaxation in a fixed cell, 2 runs (72 atoms, 3×3×3 k-mesh): 3.4 min (15 steps) and 5.6 min (22 steps) on 16 vCPUs (AMD EPYC).", "r²SCAN single point, 5 runs: from 24 s (8 atoms, 1,944 k-points) to 4.8 min (72 atoms, 6×6×6 k-mesh) on 16 vCPUs (AMD EPYC), summing to 13 min.", "r²SCAN single point (8 atoms, 243 k-points): 15 s on 4 vCPUs (AMD EPYC).", "Together these used 6.1 vCPU-hours.", "Its runs, timed or not, include those on the perfect crystal."]}}